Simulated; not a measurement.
{"formula": "Sc3Cu4Ga2", "space_group": "P-3m1", "property": "plasma frequency and Fermi velocity", "method": {"name": "r²SCAN", "program": "The DFT code and BoltzTraP2 26.3.1", "known_error": "In our tests on 28 metals, its plasma frequencies missed the measured ones by 13% in the median and were mostly too high, most of all in the magnets Fe and FeSn, at 1.7 and 2.6 times the measured."}, "notes": ["BoltzTraP2 interpolated the bands from 192 irreducible k-points. The sums over the Fermi surface are at 300 K, without spin–orbit coupling. The plasma frequency is Drude's, unscreened. All electrons are taken to have one mean free path λ, which isn't calculated. Correlations that make electrons heavier are left out."], "structure": {"cell": {"a": 4.429, "c": 8.134}, "sites": [["Sc", "1a", 0, 0, 0], ["Sc", "2d", "1/3", "2/3", 0.4054], ["Cu", "2c", 0, 0, 0.3421], ["Cu", "2d", "1/3", "2/3", 0.081], ["Ga", "2d", "1/3", "2/3", 0.7744]], "relaxed_in": "r²SCAN", "starting_structure": "a calculated one from the Alexandria database"}, "values": {"plasma_frequency_eV": 3.51, "rms_fermi_velocity_1e5_m_per_s": 4.67, "resistivity_times_mean_free_path_1e-16_ohm_m2": 19.3, "lowest_plasma_frequency_eV": 3.37, "highest_plasma_frequency_eV": 3.76, "resistivity_times_mean_free_path_along_best_axis_1e-16_ohm_m2": 18.2, "resistivity_times_mean_free_path_along_worst_axis_1e-16_ohm_m2": 19.9}, "ground_state": {"method": "r²SCAN", "program": "dft", "energy_above_hull_meV_per_atom": 86, "magnetic_order": "none"}, "notes_on_the_results": {"notes": ["The plasma frequency is 3.37 eV in the ab plane and 3.76 along c, with a root mean square of 3.51. On their own k-mesh, these sums have 0.33 states per eV and atom at the Fermi level.", "The resistivity times λ is 19.9 × 10⁻¹⁶ Ω m² in the ab plane and 18.2 along c, with a harmonic mean of 19.3.", "The remaining notes are on the crystal's structure and ground state.", "Another structure of this formula, one from Alexandria in space group C2/m, lies 54 meV per atom below the crystal."]}, "run_times": {"this_property": ["r²SCAN single point with band energies (9 atoms, 375 k-points, bands at 76 k-points): 16 s on 4 vCPUs (Intel Xeon).", "r²SCAN single point with band energies, 2 runs (9 atoms, 375 k-points): 12 s (bands at 320 k-points) and 14 s (bands at 192 k-points) on 16 vCPUs (Intel Xeon).", "BoltzTraP2, band interpolation and Boltzmann transport, 2 runs (9 atoms, 5 bands): 2 s (76 irreducible k-points) and 3 s (192 irreducible k-points) on 4 vCPUs (AMD EPYC).", "Together these used 8.3 vCPU-minutes."]}}